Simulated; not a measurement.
{"formula": "Sr4Hf3ZrO12", "space_group": "P-1", "property": "Seebeck coefficient against doping and temperature", "of": {"carriers": "electrons"}, "method": {"name": "Boltzmann equation at a constant relaxation time, on HSE06's bands with spin–orbit coupling, as our own script fitted them to its levels and r²SCAN's", "program": "The DFT code and BoltzTraP2 26.3.1", "known_error": "In our only tests with gaps over 1 eV in r²SCAN, on three oxides and TiCoSb, whose gaps reach 2.2 eV, it fell short of all 14 measured coefficients, typically by a third. Our checks add no k-points between the lines that a note describes, so a value can occasionally be off by several times what they show, above all where many bands cross near an edge, as in a supercell."}, "notes": ["Each mass is that of one parabolic band with as many electrons and the same conductivity or Seebeck coefficient.", "The values without an axis are for grains of all orientations side by side. In so low a symmetry the axes are the conductivity's principal ones, which are found anew at each doping and temperature.", "While one sign of carrier conducts, the coefficient depends on how the relaxation time changes with energy, and not on its length. The second set of values has scattering in proportion to the density of states, which in doped crystals missed measurements by more, nearly always falling short, and sometimes had the wrong sign.", "Doping only moves the Fermi level in the static crystal's bands, which is crude at 10²¹ per cm³. Phonon drag and polarons are left out, and whether the crystal can be so doped or so heated isn't calculated.", "The remaining notes are on the crystal's structure and ground state.", "The gap in r²SCAN is typically 20 to 30% too narrow, by our tests."], "caution": "Some of these results are doubtful; see the notes after them.", "structure": {"cell": {"a": 5.775, "b": 5.808, "c": 8.176, "alpha": 89.99, "beta": 89.99, "gamma": 90}, "sites": [["Sr", "2i", 0.0059, 0.4725, 0.2493], ["Sr", "2i", 0.4941, 0.9727, 0.2493], ["Hf", "1a", 0, 0, 0], ["Hf", "1b", 0, 0, 0.5], ["Hf", "1e", 0.5, 0.5, 0], ["Zr", "1h", 0.5, 0.5, 0.5], ["O", "2i", 0.0701, 0.9843, 0.7501], ["O", "2i", 0.2139, 0.716, 0.4629], ["O", "2i", 0.2184, 0.7185, 0.0368], ["O", "2i", 0.2816, 0.2184, 0.0371], ["O", "2i", 0.284, 0.2142, 0.4627], ["O", "2i", 0.4291, 0.4836, 0.7511]], "relaxed_in": "r²SCAN", "starting_structure": "a guess, made by putting other elements into another crystal's structure, and relaxing or resizing it with learned potentials"}, "values": {"net_doping_per_cm3": [1e+18, 1e+19, 1e+20, 1e+21], "seebeck_coefficient_microvolt_per_K": {"300 K": [-472, -282, -139, -54], "600 K": [-614, -418, -238, -100], "900 K": [-690, -492, -301, -136]}, "seebeck_coefficient_with_scattering_by_density_of_states_microvolt_per_K": {"300 K": [-388, -197, -60, -31], "600 K": [-506, -310, -142, -57], "900 K": [-586, -389, -206, -82]}, "seebeck_coefficient_by_axis_microvolt_per_K": {"best conducting": {"300 K": [-469, -278, -138, -53], "600 K": [-613, -417, -238, -99], "900 K": [-689, -492, -300, -135]}, "second": {"300 K": [-472, -282, -136, -54], "600 K": [-610, -414, -242, -100], "900 K": [-694, -496, -304, -136]}, "third": {"300 K": [-475, -285, -143, -55], "600 K": [-620, -424, -235, -101], "900 K": [-687, -489, -299, -138]}}, "conductivity_over_relaxation_time_1e18_per_ohm_m_s": {"300 K": [0.038, 0.38, 3.5, 33], "600 K": [0.035, 0.35, 3.4, 33], "900 K": [0.034, 0.34, 3.3, 32]}, "conductivity_over_relaxation_time_by_axis_1e18_per_ohm_m_s": {"best conducting": {"300 K": [0.043, 0.42, 3.8, 37], "600 K": [0.038, 0.38, 3.7, 36], "900 K": [0.037, 0.37, 3.6, 35]}, "second": {"300 K": [0.038, 0.37, 3.4, 34], "600 K": [0.034, 0.34, 3.3, 33], "900 K": [0.033, 0.33, 3.3, 32]}, "third": {"300 K": [0.035, 0.34, 3.2, 30], "600 K": [0.033, 0.33, 3.2, 30], "900 K": [0.032, 0.32, 3.1, 30]}}, "fermi_level_above_the_conduction_band_bottom_eV": {"300 K": [-0.07, -0.01, 0.08, 0.27], "600 K": [-0.21, -0.09, 0.04, 0.26], "900 K": [-0.39, -0.21, -0.02, 0.24]}, "conductivity_mass_in_electron_masses": {"300 K": [0.73, 0.74, 0.81, 0.84], "600 K": [0.8, 0.81, 0.83, 0.85], "900 K": [0.83, 0.84, 0.84, 0.87]}, "seebeck_mass_in_electron_masses": {"300 K": [0.84, 0.88, 1.2, 1.8], "600 K": [1.3, 1.3, 1.4, 1.8], "900 K": [1.5, 1.5, 1.6, 1.8]}, "highest_power_factor_over_relaxation_time_1e10_W_per_m_K2_s": {"300 K": 10, "600 K": 33, "900 K": 60}, "doping_at_that_power_factor_per_cm3": {"300 K": 7e+20, "600 K": 9e+20, "900 K": 1e+21}, "seebeck_coefficient_at_that_power_factor_microvolt_per_K": {"300 K": -68, "600 K": -106, "900 K": -136}, "with_a_coefficient_of_at_least_100_microvolt_per_K": {"highest_power_factor_over_relaxation_time_1e10_W_per_m_K2_s": {"300 K": 8.8}, "doping_at_that_power_factor_per_cm3": {"300 K": 3e+20}, "seebeck_coefficient_at_that_power_factor_microvolt_per_K": {"300 K": -100}}, "gap_of_these_bands_eV": 5.61}, "ground_state": {"method": "r²SCAN", "program": "dft", "energy_above_hull_meV_per_atom": 0, "magnetic_order": "none"}, "notes_on_the_results": {"notes": ["The bands are r²SCAN's, corrected by a fit to HSE06's own levels at 40 k-points. Near the edges the fit misses a point that is left out of it by about 4 meV, on average.", "The bands have a gap of 5.61 eV, against a gap of 4.54 eV in r²SCAN with spin–orbit coupling.", "Within 0.3 eV of their bottom, the conduction bands have minima at Γ (one valley), at Γ (one valley, 0.07 eV higher) and at Γ (one valley, 0.21 eV higher).", "The sums count the calculated bands' states within 1.2 eV of the band edges, with BoltzTraP2's limit on the Fermi function's argument (fd._FD_XMAX) set to 60. For the second set, our script finds the mean squared velocity at each energy in bins of 0.005 meV, on up to eight randomly shifted k-meshes.", "BoltzTraP2 interpolated the bands from 1,550 k-points that symmetry leaves distinct, and misses further points near the edges by about 1 meV. The crystal's lattice planes lie up to 8.2 Å apart, so each k-point near a band edge was put on a line of 12 across the zone, at right angles to those planes. As a check, the sums were repeated with lines of half as many, and with a Fourier series that is smoother from one line to the next, each time with other random shifts. That changes the given tables of Seebeck coefficients and conductivities by 1% or less, with a coefficient's size taken as at least 86 μV/K and at most 500.", "The highest power factor is sought among the dopings of 10¹⁷ to 10²¹ per cm³ that give the coefficient the carriers' own sign, and leave the Fermi level within 0.5 eV of the gap. At 900 K it is still rising at one of those limits. At 300 K its coefficient is under 100 μV/K in size, so the carriers' own conduction of heat would leave a poor thermoelectric."]}, "run_times": {"this_property": ["r²SCAN+SOC single point with band energies, 9 runs (20 atoms, 36 k-points): from 30 s (bands at 18 k-points) to 2.6 min (bands at 74 k-points) on 16 vCPUs, summing to 11 min.", "Gaussian-process model of a hybrid's correction to the bands, 3 runs: 3 to 4 s each on 4 vCPUs (AMD EPYC), summing to 11 s.", "HSE06+SOC single point with band energies, 4 runs (20 atoms, 18 k-points, light settings): from 1.8 min to 3.4 min (both of those: bands at 9 k-points) on 32 vCPUs (Intel Xeon), summing to 9.6 min.", "r²SCAN+SOC single point with band energies, 15 runs (20 atoms, 36 k-points): from 66 s to 4.4 min (both of those: bands at 74 k-points) on 16 vCPUs (Intel Xeon), summing to 33 min.", "BoltzTraP2, band interpolation and Boltzmann transport, 3 runs (20 atoms, 20 bands): from 37 s to 53 s (both of those: 1,550 irreducible k-points) on 4 vCPUs, summing to 2.2 min.", "BoltzTraP2, band interpolation and search for valleys (20 atoms, 20 bands, 447 irreducible k-points): 7 s on 4 vCPUs (Intel Xeon).", "Together these used 17 vCPU-hours."]}}